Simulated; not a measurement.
{"formula": "Ba2AgZn2Al", "space_group": "Ibam", "property": "Bader charges", "method": {"name": "r²SCAN, with Bader's analysis of the density", "program": "our DFT code", "known_error": "In our tests on over 100 crystals, our DFT code's and VASP's mean charges of an element differed by 0.01 e in the median, and by about 0.3 e at most, in perchlorates, where our DFT code's match a calculation with all the electrons."}, "notes": ["A Bader charge is not an oxidation state: in a salt it's usually smaller, and in an alloy it also counts how the atoms share the space.", "Our own script averages the atoms' charges, and gives any maximum of the density on a bond between two like atoms of a non-metal or metalloid to those atoms.", "Electrons between the atoms, as in an electride, count as an atom's unless the density has a maximum there."], "values": {"mean_charges_e": {"Ba": 1.06, "Ag": -0.52, "Zn": -0.95, "Al": 0.29}, "mean_basin_volumes_Å3": {"Ba": 34.6, "Ag": 23.8, "Zn": 30.7, "Al": 18.6}}, "structure": {"cell": {"a": 6.357, "b": 16.965, "c": 6.417}, "sites": [["Ba", "8j", 0.2458, 0.1579, 0], ["Ag", "4a", 0, 0, 0.25], ["Zn", "8j", 0.2346, 0.4135, 0], ["Al", "4b", 0.5, 0, 0.25]], "relaxed_in": "r²SCAN", "starting_structure": "a calculated one from the Alexandria database"}, "ground_state": {"method": "r²SCAN", "program": "our DFT code", "energy_above_hull_meV_per_atom": 58, "magnetic_order": "none"}, "run_times": {"this_property": ["Our DFT code, r²SCAN single point with Bader charges (12 atoms, 256 k-points): 16 s on 16 vCPUs (AMD EPYC)."]}}